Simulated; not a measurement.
{"formula": "SrBi2Nb2O9", "space_group": "Cmc2_1", "property": "point defect", "of": {"defect": "Bi on Sr's site"}, "method": {"name": "r²SCAN supercell at one k-point, searched from several starting structures in PBEsol, corrected for its size, and set against HSE06's band edges", "program": "VASP 6.6.1, with our DFT code for the band edges and the permittivity, and pydefect 0.10.1 for the correction"}, "notes": ["Charges from +3 to +1 were calculated, in a supercell of 112 atoms whose images lie 11.2 Å apart. There, at one mean-value k-point, away from Γ, VASP relaxed ten defect structures with PBEsol, and then, with r²SCAN, the best at each charge that the defect held. A relaxation stops, often at its first step in the second functional, once it is predicted to gain under 4 meV more in the first or 8 meV in the second, and that gain is counted. One that runs out of steps may have up to 50 meV left. The size correction (after Kumagai and Oba) uses a static permittivity of 49 to 185 by axis.", "Only the nearest neighbours are listed, so longer bonds may be left out. In such a compound of Bi and Nb, HSE06's gap may be too wide as well as too narrow, and the levels' depths err with it. The edges' error also passes into the formation energies of charged states, and of those with a shallow or localised carrier."], "caution": "Some of these results are doubtful; see the notes after them.", "structure": {"cell": {"a": 24.981, "b": 5.573, "c": 5.591}, "sites": [["Sr", "4a", 0, 0.25, 0], ["Bi", "8b", 0.1998, 0.2188, 0.078], ["Nb", "8b", 0.0835, 0.2504, 0.4966], ["O", "4a", 0, 0.297, 0.4636], ["O", "8b", 0.0675, 0.0188, 0.7378], ["O", "8b", 0.0847, 0.4754, 0.1987], ["O", "8b", 0.1567, 0.1833, 0.4613], ["O", "8b", 0.2501, 0.479, 0.2829]], "relaxed_in": "r²SCAN", "starting_structure": "a calculated one from the Materials Project"}, "values": {"host_band_gap_eV": 3.64, "stable_charges": [1, 0], "further_charges_may_be_stable": true, "transition_levels": [{"charges": "+1/0", "above_valence_band_eV": null, "below_conduction_band_eV": null}], "formation_energy_with_fermi_level_at_valence_band_top_eV": {"+1": -2.82, "0": null}, "formation_energy_with_fermi_level_in_mid_gap_eV": -1.0, "growth_for_these_energies": {"favours_the_defect": "most", "chemical_potentials_from_elements_at_0_K_eV": {"Bi": 0.0, "Sr": -5.12}, "in_equilibrium_with": ["elemental Bi", "solid Bi₄Nb₂O₁₁ (structure by analogy)", "solid BiNbO₄ from the Materials Project"]}, "opposite_growth": {"chemical_potentials_from_elements_at_0_K_eV": {"Bi": -1.56, "Sr": -5.61}, "in_equilibrium_with": ["O₂ gas at 1000 K and 1 bar", "solid Bi₂O₃ from the Materials Project", "solid Sr₅Nb₄O₁₅ from the Materials Project"], "adds_to_formation_energy_eV": 1.07}, "unpaired_electrons": {"+1": 0, "0": 1}}, "ground_state": {"method": "r²SCAN", "program": "our DFT code", "energy_above_hull_meV_per_atom": 0, "magnetic_order": "none"}, "notes_on_the_results": {"notes": ["Aligned by the mean electrostatic potential, HSE06's valence-band top lies 0.58 eV below r²SCAN's, and its conduction-band bottom 0.26 eV above r²SCAN's, whose gap is 2.80 eV with the supercell's settings. These values leave out spin–orbit coupling, which widens the ground state's gap by 0.02 eV. Unless it is said below, a deep level stays put while those edges move, so its depth changes by that edge's shift.", "It isn't known whether the defect can turn negative.", "At a charge of +1, it has 9 O at 2.26 to 3.18 Å, where Sr had 10 O at 2.53 to 3.05 Å (of which 1 O is now 3.27 Å away). At a charge of 0 the defect has the localised electron. 36% of its orbital is on one Nb, with 40% in all on four more Nb, up to 5.5 Å away. The first Nb's 6 bonds to O, of 1.87 to 2.21 Å, change by between −0.07 and +0.13 Å.", "The following capture's numbers are only for information, and aren't settled, since the energy of one of its two charges isn't. At a charge of 0 the defect can capture a hole from the valence-band top, which frees 3.47 eV. The atoms then move, by 2.1 amu^½ Å in mass-weighted distance, and give 0.74 eV to phonons, so the emission peaks at 2.73 eV. Of that relaxation, 0.23 eV is the correction for the cell's size, mostly for the ions' polarisation beyond it. The motion and its forces are only those within the cell. By the forces that set off that motion, the phonons' mean energy is 71 meV, and so the Huang–Rhys factor is 10. That makes the band 0.54 eV wide at half its height in the cold, and 0.58 eV at 300 K. The two states' parabolas cross 2.5 eV up, which is the classical barrier to capture without light. Any error in HSE06's gap passes into these energies.", "No run was made at a negative charge, since the search stops where PBEsol shows no level of the defect's own for more electrons, so such a state isn't ruled out.", "At a charge of 0 the electron is loosely trapped. In our tests such ones came out up to 1.1 eV deeper than in HSE06, so that charge's energy and levels aren't settled.", "These numbers aren't settled, and are only for information. With the Fermi level at the valence-band top, the formation energy came out at 0.65 eV at a charge of 0. A localised carrier's energy is from an orbital of the distorted cell without it, and moves with its band edge from r²SCAN to HSE06. Counted from the valence-band top, the runs put the level (+1/0) at 3.47 eV.", "O₂ is taken as no richer than at 1000 K and 1 bar, and all else is at 0 K. With the Fermi level less than 2.82 eV above the valence-band top its energy is below zero, so it would form until it had pushed the Fermi level back.", "The remaining notes are on the crystal's structure and ground state.", "Without spin–orbit coupling, a wide gap in r²SCAN of an oxide of Bi is typically within about 10% of the measured edge of absorption."], "on_the_method": {"known_error": "This sort of defect wasn't checked systematically, but donors' levels deeper than 0.1 eV were 0.4 eV from measured ones on average, and anion vacancies' 0.6 eV; formation energies were 0.5 eV off for Schottky and Frenkel pairs, nearly all in halides, and a like calculation of neutral oxygen vacancies was 0.8 eV off."}}, "run_times": {"this_property": ["Our DFT code, r²SCAN single point (28 atoms, 36 k-points): 16 s on 4 vCPUs (Intel Xeon 6975P-C).", "Our DFT code, HSE06 single point (28 atoms, 36 k-points): 2.2 min on 16 vCPUs (AMD EPYC).", "Our DFT code, HSE06 single point with band energies (28 atoms, 36 k-points, bands at 1 k-point): 3.3 min on 16 vCPUs (AMD EPYC).", "Our DFT code, r²SCAN single point with band energies (28 atoms, 72 k-points, bands at 4 k-points): 15 s on 16 vCPUs (AMD EPYC).", "Our DFT code, r²SCAN DFPT Γ-point phonons, permittivity and Born charges with their ground state (28 atoms, 48 k-points, further k-points of its own for the field's response): 3.0 min on 16 vCPUs (AMD EPYC).", "pydefect, finite-size charge corrections, 15 runs: 2 to 3 s each on 4 vCPUs (AMD EPYC), summing to 40 s.", "Its runs, timed or not, include those on the perfect crystal, and any on an element, but not those behind its hull of competing phases."]}}